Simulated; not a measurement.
{"formula": "MgIn2SnAs4", "space_group": "I-42m", "property": "quasiparticle band gap", "method": {"name": "G₀W₀ from r²SCAN, without phonons or spin–orbit coupling, but for the values that name the coupling", "program": "dft", "known_error": "In our tests on 16 semiconductors with heavy atoms, none an oxide, G₀W₀ from r²SCAN missed the measured band gap by 0.2 eV on average without spin–orbit coupling, and by 0.13 with it."}, "notes": ["For the gap with spin–orbit coupling, each band edge is moved as the coupling moves it in r²SCAN.", "The DFT code gives the quasiparticle levels, and our own scripts extrapolate them in plane waves and k-points and interpolate them onto a denser mesh of k-points."], "structure": {"cell": {"a": 6.075, "c": 12.02}, "sites": [["Mg", "2a", 0, 0, 0], ["In", "4d", 0, 0.5, 0.25], ["Sn", "2b", 0, 0, 0.5], ["As", "8i", 0.2493, 0.2493, 0.1229]], "relaxed_in": "r²SCAN+rVV10", "starting_structure": "a calculated one, made by putting other elements into a structure from the Materials Project or the Crystallography Open Database and relaxing it with the learned potential PET-OMat"}, "values": {"band_gap_eV": 1.01, "gap_type": "direct", "valence_top_at": "Γ", "conduction_bottom_at": "Γ", "least_direct_gap_eV": 1.01, "numerical_error_eV": 0.07, "quasiparticle_weight_at_valence_top": 0.74, "quasiparticle_weight_at_conduction_bottom": 0.77, "gap_between_the_same_states_in_r²SCAN_eV": 0.66, "gap_between_the_same_states_with_bare_exchange_eV": 5.2, "band_gap_with_spin_orbit_eV": 0.91, "least_direct_gap_with_spin_orbit_eV": 0.91}, "ground_state": {"method": "r²SCAN+rVV10", "program": "dft", "energy_above_hull_meV_per_atom": 0, "band_gap_eV": 0.64, "band_gap_with_spin_orbit_eV": 0.54, "magnetic_order": "none"}, "notes_on_the_results": {"notes": ["G₀W₀ starts from r²SCAN without rVV10, whose gap on this structure is 0.66 eV.", "On 75 k-points, with the screening and the empty bands cut off at 100 eV, G₀W₀'s gap is an unconverged 0.99 eV. Extrapolating the mesh, from 32 and 75 points, changes that by +0.06 eV. Extrapolating the basis, by runs with harder PAW files and cutoffs of up to 260 eV on a coarser mesh, and by a remainder that is fitted to higher cutoffs in small cells, changes it by −0.03 eV. The numerical error is about ±0.07 eV, mostly from the basis."]}, "run_times": {"this_property": ["G₀W₀@r²SCAN quasiparticle energies with their ground state, 4 runs (8 atoms): from 12 s (4 k-points, 559 bands, 100 eV screening cutoff) to 50 s (32 k-points, 559 bands, 100 eV screening cutoff) on 4 vCPUs (AMD EPYC), summing to 1.9 min.", "G₀W₀@r²SCAN quasiparticle energies with their ground state, 2 runs (8 atoms): 32 s (75 k-points, 559 bands, 100 eV screening cutoff) and 32 s (4 k-points, 2,178 bands, 260 eV screening cutoff) on 16 vCPUs (AMD EPYC).", "r²SCAN+rVV10 single point with band energies (8 atoms, 5×5×5 k-mesh, bands at 11 k-points): 12 s on 4 vCPUs (AMD EPYC).", "r²SCAN single point, 2 runs (8 atoms): 7 s (75 k-points) and 7 s (200 k-points) on 4 vCPUs.", "r²SCAN single point with band energies, 2 runs (8 atoms, 5×5×5 k-mesh): 8 s (bands at 3 k-points) and 20 s (bands at 70 k-points) on 4 vCPUs.", "r²SCAN+SOC single point with band energies (8 atoms, 75 k-points, with a search for the band edges over many further k-points): 18 s on 16 vCPUs (AMD EPYC).", "Together these used 33 vCPU-minutes."]}}